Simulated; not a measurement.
{"formula": "C17H13NO3", "space_group": "P-1", "property": "orbital make-up of the electronic states", "method": {"name": "r²SCAN+rVV10, with Löwdin's projections of the states", "program": "our DFT code", "known_error": "In our tests on 61 crystals, our DFT code and VASP agreed within 0.05 eV on a centre and 1 point on a share nine times in ten, but another choice of orbitals often changes a share by 10 to 60% of itself, and typically moves a centre by 0.1 eV, or by 0.3 for an early metal's d and 0.7 for a metal's p."}, "notes": ["Our DFT code projects the states on free atoms' orbitals, made orthogonal by Löwdin's method, and our own script averages over energy, so counts and shares are approximate.", "A shell's centre is the mean energy of the middle 80% of its filled states, over all its element's atoms, and its marks are the means around their 10% and 90% points. Its count includes its share of the bonds, so a formally empty shell has one too.", "What a shell has below the lowest energy that is counted, as in the 2s bands of N, O and F, is left out, so its count can be short.", "Energies are from the valence-band top, and states are counted down to −12 eV. A shell may have gaps between its marks, so its centre is a mean and needn't be a level. Weight in a distant band can pull a mark far out, and the centre too.", "The shares of the highest filled and the lowest empty state are means over any states that are degenerate with them. Those within 0.3 eV can differ, since a flatter band nearby can outweigh that state.", "The rest of the states lies in shells that aren't named, such as most elements' outer s, or in no orbital, as between the atoms."], "caution": "The crystal's structure or ground state is in some doubt; see the notes after the results.", "values": {"filled_shells": {"C 2p": {"electrons_per_atom": 2.7, "centre_eV": -5.17, "lower_mark_eV": -9.6, "upper_mark_eV": -1.4}, "H 1s": {"electrons_per_atom": 0.7, "centre_eV": -5.82, "lower_mark_eV": -9.6, "upper_mark_eV": -3.3}, "O 2p": {"electrons_per_atom": 4.3, "centre_eV": -4.76, "lower_mark_eV": -8.5, "upper_mark_eV": -1.5}, "N 2p": {"electrons_per_atom": 3.6, "centre_eV": -3.92, "lower_mark_eV": -9.1, "upper_mark_eV": -1.1}}, "shares_within_0.3_eV_of_the_valence_band_top_percent": {"C 2p": 74, "O 2p": 17, "N 2p": 7, "H 1s": 1, "the rest": 1}, "shares_within_0.3_eV_of_the_conduction_band_bottom_percent": {"C 2p": 86, "O 2p": 9, "N 2p": 2, "the rest": 3}, "shares_of_the_highest_filled_state_percent": {"C 2p": 74, "O 2p": 17, "N 2p": 7, "H 1s": 1, "the rest": 1}, "shares_of_the_lowest_empty_state_percent": {"C 2p": 87, "O 2p": 7, "N 2p": 3, "the rest": 3}}, "structure": {"cell": {"a": 8.723, "b": 9.294, "c": 9.726, "alpha": 63.16, "beta": 66.57, "gamma": 72.13}, "sites": [["C", "2i", 0.0046, 0.2694, 0.1647], ["C", "2i", 0.0291, 0.6445, 0.2882], ["C", "2i", 0.0201, 0.1539, 0.1052], ["C", "2i", 0.0657, 0.2607, 0.6245], ["C", "2i", 0.1207, 0.4738, 0.1722], ["C", "2i", 0.1408, 0.3506, 0.1121], ["C", "2i", 0.1709, 0.1185, 0.9931], ["C", "2i", 0.2042, 0.6659, 0.1877], ["C", "2i", 0.2348, 0.2655, 0.5169], ["C", "2i", 0.2676, 0.9345, 0.3947], ["C", "2i", 0.293, 0.3129, 1.0017], ["C", "2i", 0.304, 0.154, 0.4361], ["C", "2i", 0.3071, 0.1973, 0.9423], ["C", "2i", 0.3327, 0.3811, 0.48], ["C", "2i", 0.4617, 0.1655, 0.3183], ["C", "2i", 0.4475, 0.7162, 0.7173], ["C", "2i", 0.4901, 0.39, 0.3646], ["H", "2i", 0.0006, 0.1707, 0.6381], ["H", "2i", 0.085, 0.9101, 0.852], ["H", "2i", 0.1112, 0.7012, 0.7482], ["H", "2i", 0.174, 0.8533, 0.4523], ["H", "2i", 0.1831, 0.0271, 0.9479], ["H", "2i", 0.279, 0.4655, 0.5416], ["H", "2i", 0.2763, 1.0015, 0.2671], ["H", "2i", 0.3278, 0.7054, 0.8126], ["H", "2i", 0.3898, 0.8628, 0.4079], ["H", "2i", 0.4002, 0.372, 0.9642], ["H", "2i", 0.4262, 0.1679, 0.8582], ["H", "2i", 0.4375, 0.5182, 0.6649], ["H", "2i", 0.4875, 0.9147, 0.7479], ["O", "2i", 0.2077, 0.0429, 0.479], ["O", "2i", 0.2567, 0.5524, 0.1146], ["O", "2i", 0.2967, 0.7544, 0.1615], ["N", "2i", 0.0127, 0.4785, 0.7273]], "relaxed_in": "r²SCAN+rVV10", "starting_structure": "a measured one from the Crystallography Open Database"}, "ground_state": {"method": "r²SCAN+rVV10", "program": "our DFT code", "energy_above_hull_meV_per_atom": 229, "magnetic_order": "none"}, "notes_on_the_results": {"notes": ["The remaining notes are on the crystal's structure and ground state.", "Its volume ends 8% smaller than in the measured structure from which it began. The calculation leaves out thermal and zero-point expansion.", "In our tests on crystals of molecules, so narrow a gap in r²SCAN+rVV10 was typically 25 to 40% narrower than HSE06's, which may itself be too narrow."]}, "run_times": {"this_property": ["Our DFT code, r²SCAN+rVV10 single point with density of states (68 atoms, 36 k-points, 7×7×7 k-mesh for the density of states): 5.1 min on 16 vCPUs (AMD EPYC)."]}}